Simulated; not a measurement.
{"formula": "TbPtIn", "space_group": "P-62m", "property": "relaxed structure and formation energy", "method": {"name": "r²SCAN", "program": "our DFT code", "known_error": "On compounds of trivalent lanthanides with 4f in the core in our tests, it missed measured volumes by 1.5% and five formation enthalpies by 0.1 eV per atom on average. Its competing phases and elements may have used one too. Put on one zero, their energies agreed within 0.13 meV per atom in nine of ten, but about one magnetic run in fifty ended in another state."}, "notes": ["A learned potential took the relaxation's first steps, and DFT finished it. No distortion of lower symmetry was looked for, except any that an order of spins or orbitals brings, so the crystal may be unstable against one.", "The values with spin–orbit coupling rest on a further run, with no atom moved. All the others leave it out. In our tests on six compounds, our DFT code and VASP differed by 0.01 eV per atom on average in the coupling's effect on the formation energy. The coupling's change in the states at the Fermi level is from a coarse mesh of k-points, which in our tests left it up to 0.06 per eV per atom off.", "The hull is built from a list of measured and predicted phases of these elements, in the same method. Most of those were relaxed by a learned potential and then loosely by DFT, which in a few left the potential's cell as it was.", "The states at the Fermi level are averaged over about 0.1 eV.", "A label such as Pt1 counts that element's sites, in the structure's order.", "The formation energy is relative to hcp Tb (taken without spin, though weak 5d moments would lower it by about 20 meV per atom), fcc Pt and tetragonal In.", "Tb is calculated as trivalent, with its 4f electrons held in the core, so their moment and levels are left out. Its PAW file is pslibrary's, regenerated with an added f projector that was set by agreement with VASP.", "Holding 4f in the core leaves false steps in formation energy from one lanthanide to the next. The energy above the hull mostly cancels these steps. A frozen 4f shell overstates the lanthanides' contraction. In our r²SCAN tests against measured cells, insulators' volumes were typically 2% too large with Pr or Nd and 1 to 2% too small with Dy to Tm, against 0.5% too large with Y, La or Lu.", "Its values with spin–orbit coupling are our DFT code's without it, plus the changes that VASP finds in r²SCAN, since our DFT code can't add it with our PAW files that hold 4f electrons in the core."], "caution": "Some of these results are doubtful; see the notes after them.", "values": {"formation_energy_eV_per_atom": -1.143, "energy_above_hull_meV_per_atom": 0, "band_gap_eV": 0.0, "states_at_fermi_level_per_eV_per_atom": 0.81, "unenhanced_sommerfeld_coefficient_mJ_per_K2_per_mol_of_atoms": 1.91, "density_g_per_cm3": 11.96, "volume_Å3_per_atom": 21.7, "magnetic_order_without_4f_moments": "none", "formation_energy_with_spin_orbit_eV_per_atom": -1.131, "band_gap_with_spin_orbit_eV": 0.0, "states_at_fermi_level_with_spin_orbit_per_eV_per_atom": 0.75, "dimensions_of_bonding": 3, "is_polar": false, "nearest_neighbours_Å": {"Pt–In": 2.77, "Tb–Pt": 3.02}, "neighbours": {"Tb": "5 Pt (4 at 3.02 and 1 at 3.11 Å) and 6 In (2 at 3.20 and 4 at 3.34 Å)", "Pt1": "6 In at 2.77 Å and 3 Tb at 3.11 Å", "Pt2": "3 In at 2.87 Å and 6 Tb at 3.02 Å", "In": "4 Pt (2 at 2.77 and 2 at 2.87 Å) and 6 Tb (2 at 3.20 and 4 at 3.34 Å)"}, "shortest_distances_of_other_pairs_Å": {"In–In": 3.44, "Tb–Tb": 3.86, "Pt–Pt": 3.86}, "lowest_mixture_of_other_formulas": [{"formula": "Tb2Pt2In", "space_group": "P4/mbm", "share_of_atoms": 0.513, "formation_energy_eV_per_atom": -1.216, "structure_is_by_analogy": true}, {"formula": "Tb2Pt3In5", "space_group": "Cmc2_1", "share_of_atoms": 0.256, "formation_energy_eV_per_atom": -0.869, "structure_is_from": "Alexandria"}, {"formula": "Tb3Pt2In4", "space_group": "P-6", "share_of_atoms": 0.231, "formation_energy_eV_per_atom": -0.982, "structure_is_by_analogy": true}], "energy_above_that_mixture_meV_per_atom": -70}, "structure": {"cell": {"a": 7.642, "c": 3.861}, "sites": [["Tb", "3f", 0.4068, 0, 0], ["Pt", "1a", 0, 0, 0], ["Pt", "2d", "1/3", "2/3", 0.5], ["In", "3g", 0.7404, 0, 0.5]], "relaxed_in": "r²SCAN", "before_relaxation": {"source": "a calculated one from the Materials Project", "space_group": "P-62m", "cell": {"a": 7.645, "c": 3.866}, "sites": [["Tb", "3f", 0.4063, 0, 0], ["Pt", "1a", 0, 0, 0], ["Pt", "2d", "1/3", "2/3", 0.5], ["In", "3g", 0.7398, 0, 0.5]]}}, "measured": ["The measured magnetic order is antiferromagnetic, at 2 K, by magnetisation and heat capacity, on a single crystal (Morosan et al., arXiv:cond-mat/0502131, 2005). The calculation holds the 4f electrons of Tb in the core, and so leaves out their moments.", "The measured Néel temperature is 46 K, from the magnetic susceptibility, on a single crystal (Morosan et al., arXiv:cond-mat/0408121, 2004). The calculation holds the 4f electrons of Tb in the core, and so leaves out their moments.", "The measured direction of the moments is along [120] and its equivalents in the basal plane, with the moments shared among three such axes, at 2 K, by angle-dependent magnetisation, on a single crystal (Morosan et al., arXiv:cond-mat/0408121, 2004). The calculation holds the 4f electrons of Tb in the core, and so leaves out their moments.", "The measured Weiss temperature is 34.7 ± 4.6 K, from the magnetic susceptibility, on a single crystal (Morosan et al., arXiv:cond-mat/0502131, 2005). The calculation holds the 4f electrons of Tb in the core, and so leaves out their moments.", "The measured Weiss temperature is 29.2 ± 3.1 K, along c, from the magnetic susceptibility, on a single crystal (Morosan et al., arXiv:cond-mat/0502131, 2005). The calculation holds the 4f electrons of Tb in the core, and so leaves out their moments.", "The measured Weiss temperature is 38.1 K, in the basal plane, from the magnetic susceptibility, on a single crystal (Morosan et al., arXiv:cond-mat/0502131, 2005). The calculation holds the 4f electrons of Tb in the core, and so leaves out their moments.", "The measured effective moment of the f ion is 9.74 μB, fitted above 150 K, from a Curie–Weiss fit, on a single crystal (Morosan et al., arXiv:cond-mat/0408121, 2004).", "A real order can be non-collinear, or repeat over a longer distance than any of the few arrangements that are calculated."], "notes_on_the_results": {"notes": ["Learned potentials relaxed some other structures of this formula and put them higher, and DFT didn't calculate them, so one may still be lower. The nearest is in space group Pnma, and is estimated to lie about 20 meV per atom higher.", "The relaxed crystal is itself among the listed phases, one from the Materials Project, and the Materials Project or the COD lists a sample in its space group.", "No lower state came from starting with parallel or opposed spins."]}, "run_times": {"relaxation_and_ground_state": ["The learned potential PET-OMat, first guess at the structure, which DFT may not use (9 atoms): 11 s on 4 vCPUs (AMD EPYC).", "Our DFT code, r²SCAN single point, 10 runs (9 atoms): from 11 s (225 k-points, light settings) to 30 s (225 k-points, spin-polarised, light settings) on 4 vCPUs (AMD EPYC), summing to 3.2 min.", "Our DFT code, r²SCAN single point, 4 runs (18 atoms, spin-polarised, light settings): from 14 s (5×5×5 k-mesh) to 37 s (180 k-points) on 16 vCPUs (AMD EPYC), summing to 97 s.", "Our DFT code, r²SCAN relaxation (9 atoms, 250 k-points, 6 steps): 31 s on 4 vCPUs (AMD EPYC).", "Our DFT code, r²SCAN relaxation (9 atoms, 637 k-points, 7 steps): 23 s on 16 vCPUs (AMD EPYC).", "Our DFT code, r²SCAN single point with band energies (9 atoms, 250 k-points, bands at 128 k-points): 12 s on 16 vCPUs (AMD EPYC)."]}}